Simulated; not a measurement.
{"formula": "SrIrZnSn2", "space_group": "P4/nmm", "property": "orbital make-up of the electronic states", "method": {"name": "r²SCAN, with Löwdin's projections of the states", "program": "our DFT code", "known_error": "In our tests on 61 crystals, our DFT code and VASP agreed within 0.05 eV on a centre and 1 point on a share nine times in ten, but another choice of orbitals often changes a share by 10 to 60% of itself, and typically moves a centre by 0.1 eV, or by 0.3 for an early metal's d and 0.7 for a metal's p."}, "notes": ["Our DFT code projects the states on free atoms' orbitals, made orthogonal by Löwdin's method, and our own script averages over energy, so counts and shares are approximate.", "A shell's centre is the mean energy of the middle 80% of its filled states, over all its element's atoms, and its marks are the means around their 10% and 90% points. Its count includes its share of the bonds, so a formally empty shell has one too.", "In our tests against measurement (in arXiv:1505.05245 and arXiv:2007.11150), r²SCAN put the d states of Zn and Cd 1.6 to 3.2 eV too high.", "Energies are from the Fermi level, and states are counted down to −12 eV, or −17 for Zn 3d, Sn 5s and Sn 5p. A shell may have gaps between its marks, so its centre is a mean and needn't be a level. Weight in a distant band can pull a mark far out, and the centre too.", "Densities of states are of both spins, and are converged to about 5%, except beside narrow peaks and in dips. Those at the Fermi level are averaged over about 0.1 eV, so beside a steep edge they take in its tail.", "The rest of the states lies in shells that aren't named, such as most elements' outer s, or in no orbital, as between the atoms. Most metals' empty p shells aren't projected on, so their neighbours' counts and shares take in part of that weight.", "The empty d shell of Sr is projected on for the shares, and not for the counts.", "The d shell of Sr is wide enough to take in part of the neighbours' states, so its weight at the Fermi level can be too high.", "These states are calculated without spin–orbit coupling, which would split Ir 5d and Sn 5p."], "values": {"filled_shells": {"Ir 5d": {"electrons_per_atom": 8.3, "centre_eV": -2.44, "lower_mark_eV": -4.3, "upper_mark_eV": -1.0}, "Zn 3d": {"electrons_per_atom": 10.0, "centre_eV": -7.52, "lower_mark_eV": -7.8, "upper_mark_eV": -7.3}, "Sn 5s": {"electrons_per_atom": 1.5, "centre_eV": -7.7, "lower_mark_eV": -9.6, "upper_mark_eV": -3.1}, "Sn 5p": {"electrons_per_atom": 3.2, "centre_eV": -2.9, "lower_mark_eV": -6.0, "upper_mark_eV": -0.6}}, "states_at_the_fermi_level_per_eV_per_atom": 0.42, "mean_states_per_eV_per_atom_in_ranges_from_the_fermi_level": {"−1.5 to 0 eV": 0.54, "−0.3 to 0 eV": 0.43, "0 to 0.3 eV": 0.38, "0 to 1.5 eV": 0.34}, "shares_at_the_fermi_level_percent": {"Sn 5p": 39, "Ir 5d": 27, "Sr 4d": 17, "Sn 5s": 4, "the rest": 13}, "states_at_the_fermi_level_per_eV_per_atom_of_its_element": {"Sr 4d": 0.35, "Ir 5d": 0.56, "Zn 3d": 0.008, "Sn 5s": 0.038, "Sn 5p": 0.41}}, "structure": {"origin_choice": 2, "cell": {"a": 4.596, "c": 11.061}, "sites": [["Sr", "2c", 0.25, 0.25, 0.2524], ["Ir", "2c", 0.25, 0.25, 0.6219], ["Zn", "2a", 0.75, 0.25, 0], ["Sn", "2b", 0.75, 0.25, 0.5], ["Sn", "2c", 0.25, 0.25, 0.8579]], "relaxed_in": "r²SCAN", "starting_structure": "a calculated one from the Open Quantum Materials Database"}, "ground_state": {"method": "r²SCAN", "program": "our DFT code", "energy_above_hull_meV_per_atom": 33, "magnetic_order": "none"}, "notes_on_the_results": {"notes": ["Within 1.5 eV of the Fermi level the density of states, per eV and atom and averaged over about 0.1 eV, is highest (0.75) at −1.30 eV. Within 1.5 eV of the Fermi level it is lowest (0.25) at +1.30 eV."]}, "run_times": {"this_property": ["Our DFT code, r²SCAN single point with density of states, 2 runs (10 atoms, 256 k-points, 1,176-point k-mesh for the density of states): 18 to 22 s each on 16 vCPUs (AMD EPYC).", "Of these, the runs added for the analysis of the shells (methods run: r²SCAN) used 5.9 vCPU-minutes.", "Of these, the runs added for the analysis of the Fermi level (methods run: r²SCAN) used 4.8 vCPU-minutes.", "A calculation may also rest on runs that weren't added for it."]}}